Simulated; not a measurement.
{"formula": "U2O5", "space_group": "C2/c", "property": "relaxed structure and formation energy", "method": {"name": "r²SCAN+U (U = 1 eV on uranium)", "program": "dft", "known_error": "On oxides and halides of Ce and uranium in our tests, it missed measured formation enthalpies by 0.04 eV per atom on average."}, "notes": ["A learned potential took the relaxation's first steps, and DFT finished it. No distortion of lower symmetry was looked for, except any that an order of spins or orbitals brings, so the crystal may be unstable against one.", "The values with spin–orbit coupling rest on a further run, with no atom moved and the spins started along c. All the others leave it out.", "The hull is built from a list of measured and predicted phases of these elements, in the same method. Most of those were relaxed by a learned potential and then loosely by DFT, which in a few left the potential's cell as it was.", "The energies of the metals with a U, and of O₂, F₂ and Cl₂, each have a shift that is fitted to measured formation enthalpies.", "A label such as U1 counts that element's sites, in the structure's order.", "The moments on uranium are the spins alone, without the orbital moment, which opposes the spin and is usually as large or larger. The real moments on uranium, and their order, may be quite different, or they may vanish.", "Uranium has no stable isotope, so this crystal is radioactive.", "The formation energy isn't corrected for spin–orbit coupling.", "In our tests on UO₂, CeO₂ and CeF₃, the gap in r²SCAN+U was about 1 to 3 eV too narrow (against the measured gaps in Chen and Kaltsoyannis, J. Phys. Chem. C 126, 11426, 2022; Lukens et al., Chemical Science, 2023; and Itoh et al., Journal of Luminescence, 2009).", "With spin–orbit coupling a gap in r²SCAN+U is usually too narrow, so it needn't be nearer the real one than the gap without.", "r²SCAN+U can choose the wrong magnetic order, or give one to a crystal that really has none."], "caution": "Some of these results are doubtful; see the notes after them.", "values": {"formation_energy_eV_per_atom": -3.477, "energy_above_hull_meV_per_atom": 0, "band_gap_eV": 1.76, "gap_is_direct": false, "least_direct_gap_eV": 1.78, "density_g_per_cm3": 8.19, "volume_Å3_per_atom": 16.1, "magnetic_order": "ferrimagnetic", "kind_of_order_is_decided_in_this_method": true, "net_moment_μB_per_formula_unit": 0.0, "band_gap_with_spin_orbit_eV": 1.51, "dimensions_of_bonding": 3, "is_polar": false, "nearest_neighbours_Å": {"U–O": 1.95}, "neighbours": {"U1": "6 O (2 at 2.07, 2 at 2.13 and 2 at 2.23 Å) [UO₆ octahedron, angles 79 to 101°]", "U2": "7 O (2 at 1.95 and 5 at 2.27 to 2.59 Å, the nearest two 178° apart) [distorted UO₇ pentagonal bipyramid]", "O1": "3 U (2 at 2.13 and 1 at 2.42 Å, the nearest two 140° apart)", "O2": "3 U (1 at 2.07, 1 at 2.27 and 1 at 2.59 Å, the nearest two 142° apart)", "O3": "2 U at 1.95 and 2.23 Å (175° apart)"}, "shortest_distances_of_other_pairs_Å": {"U–U": 3.74}, "lowest_mixture_of_other_formulas": [{"formula": "U13O34", "space_group": "Amm2", "share_of_atoms": 0.839, "formation_energy_eV_per_atom": -3.41, "structure_is_from": "the Materials Project"}, {"formula": "UO2", "space_group": "Cmce", "share_of_atoms": 0.161, "formation_energy_eV_per_atom": -3.696, "structure_is_from": "our own calculations"}], "energy_above_that_mixture_meV_per_atom": -20}, "measured": ["Measured on U2O5 (orthorhombic, Pnma): density 8.351 g/cm³.", "Measured on U2O5 (orthorhombic, Pnma): density 8.35 g/cm³ (single crystal, X-ray density, X-ray diffraction).", "Measured on U2O5 (phase not stated): density 8.33 g/cm³ (X-ray density, X-ray diffraction).", "Measured on U2O5 (Pnma): volume 16.04 Å³/atom (diffraction)."], "structure": {"cell": {"a": 9.236, "b": 6.749, "c": 8.009, "beta": 115.41}, "sites": [["U", "4a", 0, 0, 0], ["U", "4e", 0, 0.4673, 0.25], ["O", "4e", 0, 0.1082, 0.25], ["O", "8f", 0.0083, 0.3027, 0.9615], ["O", "8f", 0.2333, 0.4714, 0.3623]], "relaxed_in": "r²SCAN+U (U = 1 eV on uranium)", "before_relaxation": {"source": "a calculated one from the Open Quantum Materials Database", "space_group": "C2/c", "cell": {"a": 9.28, "b": 6.792, "c": 8.038, "beta": 115.39}, "sites": [["U", "4a", 0, 0, 0], ["U", "4e", 0, 0.4656, 0.25], ["O", "4e", 0, 0.1125, 0.25], ["O", "8f", 0.0091, 0.3066, 0.9615], ["O", "8f", 0.2374, 0.4705, 0.3642]]}}, "notes_on_the_results": {"notes": ["Through its 6 O, U1 shares edges with 2 U, and corners with 6 U (U–O–U 140 to 175°). Through its 7 O, U2 shares edges with 4 U, and corners with 4 U.", "The formation energy is relative to uranium's fitted energy and O₂'s fitted energy.", "Another structure of this formula, in space group Pbam, lies 34 meV per atom above the crystal.", "The relaxed crystal is itself among the listed phases, one built by analogy.", "Occupations of the f shells' natural orbitals, out of 1 for each spin, with U = 1 eV on uranium: U1, majority 0.99, 0.28, 0.21, 0.18, 0.09, 0.08, 0.05 and minority 0.22, 0.16, 0.14, 0.09, 0.08, 0.05, 0.00; U2, majority 0.99, 0.39, 0.17, 0.16, 0.10, 0.06, 0.03 and minority 0.31, 0.15, 0.14, 0.08, 0.05, 0.03, 0.01. These 5f orbitals are found without spin–orbit coupling, which would mix them, so the real states are combinations of them.", "The electrons with a U may settle in several states, and this is the lowest that a search found in this cell.", "The band gap is indirect, from Γ to the zone-boundary point k = (0.5, 0.5, 0). Both edges of the gap belong to the spin of the negative moments. The least direct gap within one spin lies at the zone-boundary point k = (0.5, 0.5, 0). Here k is in the reciprocal axes of the conventional cell."]}, "run_times": {"relaxation_and_ground_state": ["The learned potential PET-OMat, first guess at the structure, which DFT may not use (14 atoms): 12 s on 4 vCPUs (AMD EPYC).", "r²SCAN+U single point, 14 runs: from 22 s (14 atoms, 32 k-points, light settings) to 89 s (14 atoms, 48 k-points, spin-polarised) on 4 vCPUs (Intel Xeon), summing to 12 min.", "r²SCAN+U single point, 7 runs (spin-polarised): from 17 s (28 atoms, 24 k-points, light settings) to 2.9 min (28 atoms, 96 k-points) on 16 vCPUs, summing to 6.1 min.", "r²SCAN+U search for the lowest filling of the orbitals, 2 runs (14 atoms, 15 k-points, spin-polarised, light settings): 18 to 34 s each on 4 vCPUs (Intel Xeon).", "r²SCAN+U relaxation (14 atoms, 48 k-points, spin-polarised, 9 steps): 1.7 min on 16 vCPUs (AMD EPYC).", "r²SCAN+U single point with band energies, 3 runs (14 atoms, 192 k-points, spin-polarised): from 27 s (bands at 34 k-points) to 1.9 min (bands at 107 k-points) on 16 vCPUs, summing to 3.0 min.", "r²SCAN+U single point with band energies (14 atoms, 32 k-points, bands at 14 k-points, spin-polarised): 28 s on 4 vCPUs (Intel Xeon).", "r²SCAN+U+SOC single point with band energies, 2 runs (14 atoms, 32 k-points): 65 s (bands at 14 k-points) and 5.2 min (with a search for the band edges over many further k-points) on 16 vCPUs (AMD EPYC).", "Together these used 5.5 vCPU-hours."]}}